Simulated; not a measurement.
{"formula": "Sr3O2F", "space_group": "Cmcm", "property": "orbital make-up of the electronic states", "method": {"name": "r²SCAN, with Löwdin's projections of the states", "program": "our DFT code", "known_error": "In our tests on 61 crystals, our DFT code and VASP agreed within 0.05 eV on a centre and 1 point on a share nine times in ten, but another choice of orbitals often changes a share by 10 to 60% of itself, and typically moves a centre by 0.1 eV, or by 0.3 for an early metal's d and 0.7 for a metal's p."}, "notes": ["Our DFT code projects the states on free atoms' orbitals, made orthogonal by Löwdin's method, and our own script averages over energy, so counts and shares are approximate.", "A shell's centre is the mean energy of the middle 80% of its filled states, over all its element's atoms, and its marks are the means around their 10% and 90% points. Its count includes its share of the bonds, so a formally empty shell has one too.", "What a shell has below the lowest energy that is counted, as in the 2s bands of N, O and F, is left out, so its count can be short.", "Energies are from the Fermi level, and states are counted down to −12 eV. A shell may have gaps between its marks, so its centre is a mean and needn't be a level. Weight in a distant band can pull a mark far out, and the centre too.", "Densities of states are of both spins, and are converged to about 5%, except beside narrow peaks and in dips. Those at the Fermi level are averaged over about 0.1 eV, so beside a steep edge they take in its tail.", "The rest of the states lies in shells that aren't named, such as most elements' outer s, or in no orbital, as between the atoms. Most metals' empty p shells aren't projected on, so their neighbours' counts and shares take in part of that weight.", "The empty d shell of Sr is projected on for the shares, and not for the counts.", "The d shell of Sr is wide enough to take in part of the neighbours' states, so its weight at the Fermi level can be too high."], "caution": "The crystal's structure or ground state is in some doubt; see the notes after the results.", "structure": {"cell": {"a": 13.812, "b": 7.846, "c": 5.056}, "sites": [["Sr", "4c", 0, 0.223, 0.25], ["Sr", "8g", 0.1843, 0.8428, 0.25], ["O", "8g", 0.1731, 0.1546, 0.25], ["F", "4c", 0, 0.8822, 0.25]], "relaxed_in": "r²SCAN", "starting_structure": "a calculated one from the Alexandria database"}, "values": {"filled_shells": {"O 2p": {"electrons_per_atom": 5.4, "centre_eV": -4.11, "lower_mark_eV": -4.7, "upper_mark_eV": -3.7}, "F 2p": {"electrons_per_atom": 5.8, "centre_eV": -7.59, "lower_mark_eV": -7.9, "upper_mark_eV": -7.3}}, "states_at_the_fermi_level_per_eV_per_atom": 0.13, "mean_states_per_eV_per_atom_in_ranges_from_the_fermi_level": {"−1.5 to 0 eV": 0.11, "−0.3 to 0 eV": 0.11, "0 to 0.3 eV": 0.14, "0 to 1.5 eV": 0.22}, "shares_at_the_fermi_level_percent": {"Sr 4d": 58, "O 2p": 6, "F 2p": 1, "the rest": 35}, "states_at_the_fermi_level_per_eV_per_atom_of_its_element": {"Sr 4d": 0.15, "O 2p": 0.022, "F 2p": 0.011}}, "ground_state": {"method": "r²SCAN", "program": "our DFT code", "energy_above_hull_meV_per_atom": 100, "magnetic_order": "none"}, "notes_on_the_results": {"notes": ["Within 1.5 eV of the Fermi level the density of states, per eV and atom and averaged over about 0.1 eV, is highest (0.32) at +1.25 eV. Within 1.5 eV of the Fermi level it is lowest (0.026) at the lower end of that range.", "The remaining notes are on the crystal's structure and ground state.", "The ground state's bands, in r²SCAN, touch or overlap only slightly, and that functional can close a real gap."]}, "run_times": {"this_property": ["Our DFT code, r²SCAN single point with density of states, 2 runs (12 atoms, 175 k-points, 1,300-point k-mesh for the density of states): 31 to 38 s each on 16 vCPUs (Intel Xeon).", "Of these, the runs added for the analysis of the shells (methods run: r²SCAN) used 8.3 vCPU-minutes.", "Of these, the runs added for the analysis of the Fermi level (methods run: r²SCAN) used 10 vCPU-minutes.", "A calculation may also rest on runs that weren't added for it."]}}